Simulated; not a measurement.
{"formula": "RbAu2As", "space_group": "Cmcm", "property": "refractive index and optical absorption", "method": {"name": "r²SCAN+rVV10 by independent particles, moved to HSE06's gap, without excitons, local fields, phonons or spin–orbit coupling", "program": "dft", "known_error": "In our tests on 54 crystals with direct gaps over 1.2 eV, it missed the refractive index measured below the gap by 3% on average, while Abbe numbers were about a quarter too high, and absorption near the edge was often only half the measured."}, "notes": ["If p, d or f levels of Au form a band edge, spin–orbit coupling mixes them, which can shrink the spread between polarisations.", "The onsets share the error of HSE06's gap. In our tests on 150 semiconductors to which it gave 1 to 4 eV, HSE06 missed the measured gap by 0.3 eV on average, and was up to about 1 eV too narrow in ionic ones.", "Coordinates of k are in the reciprocal axes of the conventional cell."], "caution": "The crystal's structure or ground state is in some doubt; see the notes after the results.", "values": {"refractive_index_at_long_wavelengths": 2.84, "electronic_permittivity": 8.07, "refractive_index_at_589_nm": 3.53, "refractive_index_at_589_nm_by_polarisation": {"along a": 4.59, "along b": 2.76, "along c": 2.98}, "birefringence_at_long_wavelengths": 0.771, "birefringence_at_589_nm": 1.839, "abbe_number": null, "onset_of_direct_absorption_at_1_per_μm_eV": 1.69, "onset_above_band_gap_eV": 0.27, "onset_of_direct_absorption_at_10_per_μm_eV": 2.05, "direct_absorption_at_589_nm_per_μm": 12, "efficiency_of_an_ideal_solar_cell_0.5_μm_thick_by_direct_absorption_percent": 23.1}, "structure": {"cell": {"a": 4.733, "b": 14.019, "c": 7.113}, "sites": [["Rb", "4c", 0, 0.3696, 0.25], ["Au", "4a", 0, 0, 0], ["Au", "4c", 0, 0.6624, 0.25], ["As", "4c", 0, 0.1203, 0.25]], "relaxed_in": "r²SCAN+rVV10", "starting_structure": "a guess, made by putting other elements into another crystal's structure, and relaxing or resizing it with learned potentials"}, "ground_state": {"method": "r²SCAN+rVV10", "program": "dft", "energy_above_hull_meV_per_atom": 36, "magnetic_order": "none"}, "notes_on_the_results": {"notes": ["Every transition is moved up by 0.49 eV, which makes the least direct gap 1.69 eV, as in HSE06. The band gap in HSE06 is 1.42 eV, and without phonons nothing is absorbed between the two.", "The transition across r²SCAN+rVV10's least direct gap, at a point near k = (0, 0.16, 0), is allowed: its Kane energy 2|p|²/m is 3.85 eV, as a mean over polarisations (12 along a, 0.00 along b and 0.00 along c).", "Some polarisation reaches 1 per μm at 1.69 eV, and at 1.78 eV all of them do, a spread of 0.09 eV. By axis, it is first reached at 1.69 eV along a, 1.78 eV along b and 1.78 eV along c.", "Up to 9 eV, the mean ε₂, smoothed by 0.1 eV, has peaks of 8.8 at 2.9 eV and 13 at 4.4 eV.", "Light of 589 nm lies above the direct gap, so the index there is the real part of a complex one, which we haven't tested and which can change fast with the wavelength. The mean index doesn't rise from 656 nm to 486, where it is 3.45 and 3.34, so it has no Abbe number.", "Sunlight (AM1.5G) offers 32.1 mA/cm² above the band gap of 1.42 eV, of which a film 500 nm thick on a mirror, with no reflection at its front, absorbs 22.5 by direct transitions. With only the radiative loss of a perfect absorber with that gap, a film's efficiency would be 23.1%.", "The remaining notes are on the crystal's structure and ground state.", "At its size, the gap in r²SCAN+rVV10 is typically 20 to 40% too narrow, by our tests, and can be under half the real one."]}, "run_times": {"this_property": ["HSE06 single point with band energies (8 atoms, 72 k-points, bands at 6 k-points): 32 s on 16 vCPUs (Intel Xeon).", "r²SCAN+rVV10 single point with independent-particle optics (8 atoms, 72 k-points, 104 bands, k·p interpolation between the k-points): 85 s on 4 vCPUs (Intel Xeon).", "r²SCAN+rVV10 single point with independent-particle optics (8 atoms, 72 k-points, 1 k-point for the optics, 14 empty bands): 38 s on 4 vCPUs (Intel Xeon).", "Together these used 17 vCPU-minutes."]}}